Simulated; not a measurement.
{"step": "MoO(NH3)Cl4* → MoO(HCl)(NH2)Cl3*", "face": "β-Mo₂N(001)", "about": "Part of a network of reactions for the thermal atomic layer deposition of Mo2N on itself. The slab was cut from the crystal at rev-vdW-DF2's lattice (a = 4.244, c = 7.987 Å), and is 10.3 Å thick, with its lowest 67% of atoms held and Mo and N outermost. In rev-vdW-DF2 it had the lowest surface energy of 12 endings with the film's own formula, of 8 low-index faces that aren't polar, each in its smallest cell. In rev-vdW-DF2's tests of this slab with Cl, CO and an adatom, a finer k-mesh than the energies' moved an energy of adsorption by up to 0.03 eV (1.3%), a wider cell (where the site was the same) by 0.01 eV (0.4%), and more held layers by 0.01 eV (0.6%), where the percentages are of those energies' mean size. In rev-vdW-DF2 3.5% of the bulk crystal's phonon modes are imaginary, down to 125i cm⁻¹, so it may distort, though this slab didn't. By that functional's static energies this ending would take up more N wherever the film is stable, so a lone fragment here binds to a face that would probably be partly covered. Vibrations are taken on a rigid slab, so by the reduced mass the stretch of a bond to one of its N, other than H's, can be a quarter or more too low. The film is taken to be this form of the crystal, though it may grow in another, or be amorphous.", "method": "Plane-wave PAW DFT in our DFT code. rev-vdW-DF2 made the structures and vibrations, from starts that learned potentials proposed, and r²SCAN+rVV10, optB88-vdW and RPBE are single points on those structures. optB88-vdW is close kin to rev-vdW-DF2, so their agreement shows little, and RPBE has no dispersion, so it binds large fragments too weakly. A star marks what is adsorbed. Each fragment is alone in its cell on a clean face, where a film that grows is crowded and rough. Energies are electronic, with no zero-point energy unless they say so. The slab is Mo72N36, with its lowest 72 atoms held, in a cell of 1.08 nm² by 27.5 Å, with a dipole correction. Its k-mesh is 2×2 shifted for structures and 3×3 shifted for energies, which are extrapolated from a Gaussian smearing of 0.2 eV. Each energy had a search for lower electronic states. rev-vdW-DF2's also tested for a magnet, and the other methods have spin only where it found one. Wavenumbers are with the slab held still, so by the reduced mass the stretch of a bond to one of its atoms is too low, by up to about half where that atom is much the lighter. Reactants and products are each at their lowest found, and apart, from runs that aren't among those timed here. Atoms count as bonded within 1.22 times the sum of their covalent radii plus 0.1 Å, and hollows of different stacking aren't told apart.", "search": "The learned potential PET-MAD began 18 scans and 40 guesses with the bonds half made, and refined the lowest, which it also tried at 24 other places. Another learned potential climbed from 32 copies of the lowest tops. DFT tried 1 of the lowest paths, and a lower one may exist. Moves between sites and conformers are taken to be faster than the step. One calculator jumped between all these structures, which is the likely cause of any warning on its trajectory's energy.", "known_errors": ["Against 15 barriers of small molecules on Ru, Rh, Ir and NiAl, derived from measurements (three are those of functionals that match molecular beams, one of them RPBE), the mean absolute error was 0.41 eV (46% of the mean size) in rev-vdW-DF2, 0.50 (55%) in r²SCAN+rVV10, 0.35 (39%) in optB88-vdW and 0.16 (18%) in RPBE. On average rev-vdW-DF2 put the 7 from the gas 0.56 eV (77%) too low, the 5 splittings on the surface 0.29 eV (31%) too low and the 3 recombinations 0.28 eV (22%) too high. In rev-vdW-DF2, 29 differences between them of over 0.2 eV (0.87 on average) were 58% off, and 86% had the right sign. So rev-vdW-DF2 missed our pass mark (0.2 eV and 25%, with differences under 50% off and 85% right in sign). RPBE met it. Trends between faces are barely tested. No measured case had a halogen, a precursor or a large ligand, or was on Mo or a silicide.", "In all 26 whole reactions that were checked against tabulated enthalpies (of metal halides, carbonyls and RuO₄), all four methods put the way from the gaseous precursor to the film too far uphill, by a mean 1.6 to 1.9 eV a molecule (47% to 57% of the mean size). Their spread doesn't show this error, and how it's shared among the steps is unknown.", "A random 162 steps were searched again on PET-MAD alone, about three times as hard and from another seed. In rev-vdW-DF2 its top was over 0.1 eV lower (about 14% of a typical barrier) in 24, and that much higher in 11. Only 10 of the lower ones were converged saddles that lead to the products, and those were at most 0.5 eV lower.", "As a test of the program alone, VASP made r²SCAN+rVV10 single points on the same structures for 1099 steps of smaller fragments without spin. Its barriers differed from our DFT code's by a mean 0.004 eV (0.6% of their mean size), and by at most 0.03."], "outcome": "The top is a saddle that was converged on DFT's forces, with a negative curvature along its mode. DFT relaxations from its two sides gave the structures before and after it. Those could stop at 0.05 eV/Å, so either may be a shelf and no true minimum.", "top_above_the_reactants_eV": {"rev-vdW-DF2": 1.72, "r²SCAN+rVV10": 1.68, "optB88-vdW": 1.86, "RPBE": 2.31, "range": "0.63 eV, 33% of their mean size (0.18 eV without RPBE)"}, "reaction_energy_eV": {"rev-vdW-DF2": 1.52, "r²SCAN+rVV10": 1.48, "optB88-vdW": 1.63, "RPBE": 2.07, "range": "0.59 eV, 35% of their mean size (0.15 eV without RPBE)", "signs": "agree"}, "rates": {"about": "By transition-state theory, at kT/h over the highest in free energy of the top and the two sides, with no tunnelling, diffusion or count of equivalent paths. Where two fragments meet, a constant is per site, and is to be multiplied by both coverages. The adsorbate's atoms vibrate harmonically on a rigid slab, with imaginary modes and those under 50 cm⁻¹ raised to that, which understates the entropy of what is loosely bound.", "°C": [200, 300, 400], "forward": {"rev-vdW-DF2_zero_point_change_to_the_top_eV": -0.16, "rev-vdW-DF2_prefactor_over_the_top_at_300_°C_per_s": "2.5e+11", "log10_rate_constant_per_s": {"rev-vdW-DF2": [-5.2, -2.4, -0.3], "r²SCAN+rVV10": [-4.8, -2.0, 0.0], "optB88-vdW": [-6.7, -3.6, -1.3], "RPBE": [-11.6, -7.6, -4.7], "range": [6.8, 5.6, 4.7], "range_without_RPBE": [1.9, 1.6, 1.3]}}, "backward": {"rev-vdW-DF2_zero_point_change_to_the_top_eV": -0.04, "rev-vdW-DF2_prefactor_over_the_top_at_300_°C_per_s": "1.0e+12", "log10_rate_constant_per_s": {"rev-vdW-DF2": [10.3, 10.6, 10.8], "r²SCAN+rVV10": [10.3, 10.6, 10.8], "optB88-vdW": [10.0, 10.3, 10.6], "RPBE": [9.9, 10.2, 10.5], "range": [0.4, 0.4, 0.3], "range_without_RPBE": [0.3, 0.3, 0.2]}}}, "in_rev-vdW-DF2": {"apart": {"MoO(NH3)Cl4*": "Mo to 1 Mo; Cl to 1 Mo (×3); O to 2 Mo", "MoO(HCl)(NH2)Cl3*": "Mo to 4 Mo; Cl to 1 Mo (×3); N to 1 Mo; O to 4 Mo"}, "along_the_path": {"before": {"eV_against_the_top_on_the_structures_mesh": -0.48, "parting_N6–H8_Å": 1.03, "forming_Cl3–H8_Å": 2.29, "bonded": "Mo to 3 Mo; Cl to 1 Mo (×3); O to 4 Mo"}, "top": {"eV_against_the_top_on_the_structures_mesh": 0.0, "parting_N6–H8_Å": 1.63, "forming_Cl3–H8_Å": 1.4, "bonded": "Mo to 4 Mo; Cl to 1 Mo (×3); N to 1 Mo; O to 4 Mo"}, "after": {"eV_against_the_top_on_the_structures_mesh": -0.2, "parting_N6–H8_Å": 3.49, "forming_Cl3–H8_Å": 1.3, "bonded": "Mo to 4 Mo; Cl to 1 Mo (×3); N to 1 Mo; O to 4 Mo"}}, "at_the_top": {"bonds_to_the_slab_Å": {"Mo1–Mo(s)": [2.63, 2.85, 3.33, 3.44], "Cl2–Mo(s)": [2.48], "Cl4–Mo(s)": [2.49], "Cl5–Mo(s)": [2.45], "N6–Mo(s)": [2.2], "O10–Mo(s)": [2.05, 2.18, 2.21, 2.24]}, "own_bonds_Å": {"Mo1–Cl2": 2.53, "Mo1–Cl3": 2.65, "Mo1–Cl4": 2.5, "Mo1–Cl5": 2.44, "Mo1–N6": 2.18, "Cl3–H8": 1.4, "Mo1–O10": 2.08}, "bader_charge_e": -2.01, "bader_charges_e": {"Mo1": 1.31, "Cl2": -0.57, "Cl3": -0.38, "Cl4": -0.57, "Cl5": -0.56, "N6": -1.17, "O10": -1.13}, "work_function_eV": {"clean": 4.15, "with_it": 4.34}, "d_band_centre_of_the_bonded_atoms_when_clean_eV": -0.33, "largest_move_of_a_slab_atom_Å": 0.58, "wavenumbers_cm-1": "142i 60 76 92 114 120 140 155 179 193 206 213 228 242 247 298 324 328 426 500 519 582 594 671 753 951 1477 1765 3253 3352", "structure_Å": "Mo1 0.00 0.00 1.82; Cl2 -1.82 1.69 2.33; Cl3 0.36 -0.29 4.43; Cl4 -1.81 -1.68 2.21; Cl5 1.78 1.64 2.12; N6 1.38 -1.67 2.00; H7 2.38 -1.56 2.21; H8 0.99 -1.10 3.48; H9 1.08 -2.61 2.31; O10 -0.86 0.22 -0.05; Mo(s) -1.91 -1.75 -0.27; Mo(s) 1.06 1.30 -0.20; Mo(s) -2.34 1.64 -0.10; Mo(s) 1.14 -1.67 -0.18; Mo(s) -0.42 -0.30 -2.12"}}, "run_times": ["a search for a fragment's poses with the learned potential PET-MAD (118 atoms): 3,058 s on 16 vCPUs (Intel Xeon).", "a search for a step's saddles with the learned potential PET-MAD (118 atoms): 3,220 s on 16 vCPUs (AMD EPYC).", "rev-vdW-DF2 search for a saddle and its ends in our DFT code, with the learned potential PET-MAD choosing the steps (118 atoms): 770 s on 16 vCPUs (AMD EPYC).", "rev-vdW-DF2 relaxation of a slab in our DFT code (108 atoms): 56 s on 16 vCPUs (AMD EPYC).", "rev-vdW-DF2 single point on a slab in our DFT code, with a search for lower electronic states, 3 runs (108 to 118 atoms): 31 to 1,487 s each on 16 vCPUs (AMD EPYC, Intel Xeon).", "r²SCAN+rVV10 single point on a slab in our DFT code, with a search for lower electronic states, 2 runs (108 to 118 atoms): 227 to 739 s each on 16 vCPUs (AMD EPYC, Intel Xeon).", "optB88-vdW single point on a slab in our DFT code, with a search for lower electronic states, 2 runs (108 to 118 atoms): 95 to 168 s each on 16 vCPUs (Intel Xeon).", "RPBE single point on a slab in our DFT code, with a search for lower electronic states, 2 runs (108 to 118 atoms): 122 to 243 s each on 16 vCPUs (Intel Xeon).", "searches for saddles and their ends with a learned potential, and not DFT (118 atoms): 46 s on one shared H100.", "rev-vdW-DF2 force constants of an adsorbate by finite differences in our DFT code, 2 runs (118 atoms): 642 to 2,021 s each on 16 vCPUs (AMD EPYC, Intel Xeon)."]}